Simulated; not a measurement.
{"material": "amorphous Sn₆₆Zn₃₄ oxide", "family": "amorphous oxide semiconductors", "design": {"base": "Sn", "second": "Zn", "second_percent": 34, "third": null, "third_percent": 0, "fourth": null, "fourth_percent": 0}, "nominal_atomic_percent": {"O": 62.41, "Sn": 24.81, "Zn": 12.78}, "method": "One cell of this glass, which learned potentials quenched from the melt and DFT then relaxed. One cell's values scatter about the glass's. Springs kept the hot anions from pairing. So fast a quench leaves more disorder than a real glass has, and the composition may really crystallise or unmix. VASP then calculated the cells in r²SCAN+rVV10 at one k-point, without spin. A cell counts as relaxed if no force is over 0.15 eV/Å. A learned potential proposes how the ions follow a strain or a field, and directions in which it slides are pinned. That can leave one cell's modulus a fifth too high. The moduli are Voigt's averages, an upper bound. Neighbours are counted within 1.32 times the cation's usual distance to its three nearest anions, and their means are over the cations. The mean bond length averages each kind of bond's median. The formation energy is from the elements' crystals and molecules, whose runs had their own cutoff and k-meshes, with no correction. The electrons' responses are plain r²SCAN's. The spectrum is of independent electrons on a finer mesh, with the empty bands raised by HSE06's shift. Tauc's line is fitted where α is 30,000 to 200,000 per cm, and no gap is given where it ends well below the cells' lowest transitions. The index is at 633 nm, from ε∞ in a finite field, with that spectrum's dispersion.", "check_against_measurements": {"summary": "Against measurements on dense films and bulk glasses of oxides and oxynitrides, this method's mean error, and its root-mean-square error in a change, were: density 1% low and 5% (45 cases); Young's modulus 18% low and 21% (29 cases); index 1% high and 3% (34 cases); dielectric constant κ 3% low and 37% (76 cases); Tauc gap 13% low and 23% (31 cases, and 1 with no value). Over amorphous materials of all sorts, they were 1% high and 2% for 50 bond lengths, and 1% high and 13% for 53 coordination numbers. No formation energy or thermal conductivity was compared.", "properties": {"density": {"bar": "met", "least_change_taken_as_resolved": "12%"}, "Young's modulus": {"bar": "missed, with an error in a change of 21% (23% among films), against a bar of 11% and 64% for predicting no change", "least_change_taken_as_resolved": "26%"}, "refractive index": {"bar": "missed, with an error in a change of 4.1% among films, against a bar of 3.5% and 19% for predicting no change", "least_change_taken_as_resolved": "7%"}, "dielectric constant κ": {"bar": "missed, with an error in a change of 37% (45% among films), against a bar of 15% and 90% for predicting no change", "least_change_taken_as_resolved": "57%"}, "mean bond length": {"bar": "missed, with an error in a change of 2.7% among films, against a bar of 2% and 22% for predicting no change", "least_change_taken_as_resolved": "4%"}, "mean coordination number": {"bar": "missed, with an error in a change of 13% (15% among films), against a bar of 10% and 69% for predicting no change", "least_change_taken_as_resolved": "17%"}}}, "atoms_in_the_cell": {"O": 63, "Sn": 25, "Zn": 13}, "density_g_per_cm3": 6.186, "youngs_modulus_gpa": 130.853, "mean_coordination": 5.447, "mean_bond_length_angstrom": 2.056, "formation_energy_ev_per_atom": -1.703, "bulk_modulus_gpa": 112.834, "shear_modulus_gpa": 50.069, "failures": [], "structure_from_the_learned_potential": {"cubic_cell_side_angstrom": 10.914, "positions_angstrom": {"O": [[1.567, 7.198, 2.193], [1.381, 1.847, 10.425], [0.934, 3.772, 3.868], [4.629, 2.234, 0.467], [7.042, 6.979, 2.531], [0.66, 9.741, 0.342], [9.222, 8.775, 4.613], [7.557, 9.057, 8.445], [3.94, 2.658, 2.854], [8.519, 9.625, 2.089], [9.678, 3.125, 0.54], [10.665, 6.496, 5.051], [4.585, 0.266, 3.995], [9.958, 7.277, 8.308], [6.344, 2.072, 5.39], [9.382, 8.783, 10.438], [6.221, 3.408, 9.285], [5.313, 10.019, 1.152], [0.139, 0.584, 5.096], [7.075, 3.94, 1.396], [8.944, 3.044, 3.535], [8.418, 0.539, 4.704], [8.869, 5.977, 10.724], [6.384, 0.713, 8.644], [3.29, 3.984, 9.298], [1.167, 1.436, 7.46], [4.086, 4.184, 4.759], [0.988, 6.565, 10.447], [3.537, 0.675, 9.216], [3.095, 10.017, 6.546], [0.097, 4.174, 9.408], [4.017, 5.364, 2.031], [8.156, 5.463, 4.526], [2.514, 6.426, 7.714], [5.787, 10.035, 6.297], [9.995, 9.885, 7.24], [2.778, 0.12, 1.341], [7.788, 0.993, 0.279], [0.507, 9.317, 3.194], [6.217, 9.098, 3.862], [2.106, 3.94, 6.771], [7.766, 7.414, 6.307], [4.491, 7.498, 6.054], [10.159, 3.494, 5.794], [2.523, 1.571, 5.001], [7.701, 3.827, 6.73], [9.928, 0.832, 2.086], [8.35, 1.569, 7.283], [6.616, 6.41, 8.576], [3.07, 8.373, 0.378], [0.909, 8.545, 6.039], [4.633, 8.895, 8.596], [9.959, 5.496, 2.172], [1.764, 4.495, 1.088], [4.322, 6.345, 10.354], [6.536, 1.422, 2.625], [1.518, 9.505, 8.738], [4.463, 1.85, 7.057], [2.974, 8.783, 3.728], [2.448, 6.056, 4.514], [6.685, 8.057, 0.01], [5.116, 4.805, 7.111], [9.839, 0.474, 9.597]], "Sn": [[9.76, 7.982, 6.379], [1.23, 7.615, 4.219], [9.973, 4.806, 4.063], [4.464, 9.251, 4.941], [6.71, 8.796, 1.882], [8.056, 7.404, 9.594], [2.025, 0.026, 10.281], [5.094, 5.062, 9.089], [2.697, 4.408, 3.206], [1.024, 10.509, 6.652], [2.069, 9.226, 1.919], [10.585, 4.926, 0.318], [9.377, 10.586, 0.517], [4.661, 0.835, 1.962], [2.741, 6.34, 0.707], [4.678, 10.764, 7.809], [1.002, 2.576, 5.652], [8.451, 10.781, 8.222], [0.238, 8.248, 9.684], [3.484, 5.53, 6.173], [8.464, 2.43, 5.4], [6.402, 2.542, 7.482], [9.846, 10.476, 3.727], [8.253, 2.328, 1.779], [4.363, 2.168, 4.9]], "Zn": [[2.804, 3.051, 0.043], [4.856, 8.396, 10.441], [7.97, 5.649, 1.582], [3.031, 8.236, 7.641], [5.275, 3.838, 1.806], [6.144, 8.111, 7.294], [1.508, 4.952, 8.461], [6.204, 1.737, 10.376], [2.823, 2.436, 8.11], [10.486, 2.337, 9.798], [7.771, 7.409, 4.253], [6.644, 0.149, 4.237], [7.296, 5.565, 6.349]]}}, "structure_relaxed_by_dft": {"cubic_cell_side_angstrom": 10.901, "positions_angstrom": {"O": [[1.555, 7.187, 2.183], [1.381, 1.843, 10.404], [0.938, 3.768, 3.868], [4.621, 2.225, 0.468], [6.996, 6.958, 2.532], [0.657, 9.725, 0.349], [9.221, 8.757, 4.598], [7.539, 9.048, 8.439], [3.922, 2.658, 2.847], [8.521, 9.599, 2.084], [9.67, 3.11, 0.529], [10.659, 6.479, 5.054], [4.566, 0.264, 3.995], [9.952, 7.267, 8.292], [6.336, 2.08, 5.376], [9.365, 8.776, 10.42], [6.214, 3.404, 9.282], [5.291, 9.995, 1.159], [0.137, 0.588, 5.096], [7.072, 3.946, 1.396], [8.931, 3.038, 3.533], [8.414, 0.544, 4.705], [8.865, 5.977, 10.715], [6.375, 0.712, 8.625], [3.288, 3.981, 9.293], [1.158, 1.436, 7.465], [4.082, 4.181, 4.757], [0.987, 6.56, 10.429], [3.536, 0.666, 9.213], [3.093, 10.017, 6.529], [0.088, 4.173, 9.379], [4.011, 5.361, 2.021], [8.152, 5.454, 4.529], [2.521, 6.417, 7.713], [5.787, 10.031, 6.28], [9.983, 9.871, 7.22], [2.775, 0.12, 1.344], [7.783, 0.974, 0.273], [0.517, 9.322, 3.198], [6.206, 9.084, 3.856], [2.102, 3.942, 6.757], [7.758, 7.418, 6.302], [4.491, 7.48, 6.037], [10.144, 3.489, 5.794], [2.519, 1.566, 5.002], [7.695, 3.824, 6.738], [9.924, 0.833, 2.082], [8.349, 1.563, 7.272], [6.608, 6.395, 8.558], [3.063, 8.371, 0.378], [0.927, 8.528, 6.034], [4.619, 8.889, 8.579], [9.955, 5.491, 2.172], [1.749, 4.495, 1.078], [4.319, 6.347, 10.342], [6.535, 1.408, 2.619], [1.51, 9.494, 8.721], [4.453, 1.851, 7.048], [2.982, 8.757, 3.712], [2.446, 6.058, 4.503], [6.681, 8.047, 0.009], [5.111, 4.794, 7.101], [9.842, 0.464, 9.579]], "Sn": [[9.752, 7.966, 6.367], [1.221, 7.609, 4.207], [9.965, 4.796, 4.061], [4.457, 9.235, 4.934], [6.707, 8.783, 1.88], [8.045, 7.393, 9.577], [2.021, 0.023, 10.272], [5.086, 5.055, 9.082], [2.697, 4.407, 3.202], [1.023, 10.496, 6.645], [2.067, 9.217, 1.92], [10.57, 4.915, 0.312], [9.374, 10.573, 0.518], [4.655, 0.832, 1.967], [2.734, 6.336, 0.697], [4.67, 10.755, 7.795], [0.997, 2.572, 5.651], [8.448, 10.765, 8.211], [0.233, 8.238, 9.671], [3.478, 5.529, 6.164], [8.448, 2.434, 5.398], [6.391, 2.541, 7.477], [9.833, 10.469, 3.721], [8.246, 2.329, 1.773], [4.358, 2.167, 4.895]], "Zn": [[2.797, 3.045, 0.055], [4.851, 8.414, 10.429], [7.972, 5.656, 1.596], [3.004, 8.234, 7.635], [5.268, 3.836, 1.787], [6.126, 8.1, 7.285], [1.509, 4.945, 8.45], [6.191, 1.721, 10.361], [2.815, 2.43, 8.118], [10.481, 2.331, 9.762], [7.756, 7.398, 4.245], [6.637, 0.139, 4.257], [7.286, 5.568, 6.368]]}}, "run_times": ["melt and quench on the learned potential PET-MAD-S 1.6 (with VASP's single points, to correct its pressure), 5 runs (99 to 101 atoms): 2,195 to 4,338 s each on 16 vCPUs (AMD EPYC, Intel Xeon).", "r²SCAN+rVV10 relaxation in VASP, 6 runs (99 to 101 atoms): 665 to 1,688 s each on 16 vCPUs (AMD EPYC, Intel Xeon).", "r²SCAN response to a field in VASP, 4 runs (101 atoms): 2,229 to 3,401 s each on 16 vCPUs (AMD EPYC).", "r²SCAN+rVV10 force constants in VASP, 4 runs (101 atoms): 1,255 to 2,992 s each on 16 vCPUs (AMD EPYC, Intel Xeon).", "r²SCAN+rVV10 elastic constants in VASP, 6 runs (99 to 101 atoms): 1,789 to 4,737 s each on 16 vCPUs (AMD EPYC, Intel Xeon).", "HSE06 levels in VASP, 4 runs (101 atoms): 237 to 511 s each on 16 vCPUs (AMD EPYC, Intel Xeon).", "r²SCAN optical spectrum in VASP, 4 runs (101 atoms): 1,369 to 2,097 s each on 16 vCPUs (AMD EPYC, Intel Xeon).", "melt and quench on the learned potential PET-MAD-S 1.6 (101 atoms): 5,783 s on 16 vCPUs (AMD EPYC)."]}